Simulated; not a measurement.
{"formula": "LiDyO2", "space_group": "P2_1/c", "property": "relaxed structure and formation energy", "method": {"name": "r²SCAN", "program": "our DFT code", "known_error": "On compounds of trivalent lanthanides with 4f in the core in our tests, it missed measured volumes by 1.5% and five formation enthalpies by 0.1 eV per atom on average. Its competing phases and elements may have used any of our builds. Put on one zero, their energies agreed within 0.13 meV per atom in nine of ten, but about one magnetic run in fifty ended in another state."}, "notes": ["A learned potential took the relaxation's first steps, and DFT finished it. No distortion of lower symmetry was looked for, except any that an order of spins or orbitals brings, so the crystal may be unstable against one.", "The hull is built from a list of measured and predicted phases of these elements, in the same method. Most of those were relaxed by a learned potential and then loosely by DFT, which in a few left the potential's cell as it was.", "A label such as O1 counts that element's sites, in the structure's order.", "The formation energy is relative to bcc Li, hcp Dy (taken without spin, though weak 5d moments would lower that metal by about 20 meV per atom in r²SCAN with 4f frozen) and O₂ molecules.", "A real form can lie above another if it is made at high pressure or temperature. DFT can also misrank two forms, as r²SCAN puts rutile above anatase, and hcp Co above bcc.", "Dy is calculated as trivalent, with its 4f electrons held in the core, so their moment and levels are left out. Its PAW file is pslibrary's, regenerated with an added f projector that was set by agreement with VASP.", "Holding 4f in the core leaves false steps in formation energy from one lanthanide to the next. In our tests against measurement, and relative to La₂O₃, the sesquioxides in plain r²SCAN are bound too weakly by 0.4 eV for each Pr, 0.25 for Nd and 0.1 for Sm, and too strongly by up to 0.1 for Tb to Er and 0.2 for Tm. Gd's and Lu's, with 4f in the valence, are 0.15 and 0.2 too weak on that scale. The steps are smaller in alloys. The energy above the hull mostly cancels these steps. A frozen 4f shell overstates the lanthanides' contraction. In our r²SCAN tests against measured cells, insulators' volumes were typically 2% too large with Pr or Nd and 1 to 2% too small with Dy to Tm, against 0.5% too large with Y, La or Lu.", "The gap in r²SCAN is usually too narrow, but the 4f levels that are left out, above all Pr's and Tb's, can really lie inside a wide gap, and make the real one narrower still."], "structure": {"cell": {"a": 6.207, "b": 6.085, "c": 6.314, "beta": 119.75}, "sites": [["Li", "4e", 0.2018, 0.1594, 0.4251], ["Dy", "4e", 0.2696, 0.6321, 0.526], ["O", "4e", 0.0491, 0.6068, 0.7365], ["O", "4e", 0.4834, 0.1784, 0.1436]], "relaxed_in": "r²SCAN", "before_relaxation": {"source": "a calculated one from the Materials Project", "space_group": "P2_1/c", "cell": {"a": 6.198, "b": 6.074, "c": 6.311, "beta": 119.67}, "sites": [["Li", "4e", 0.2009, 0.1593, 0.4234], ["Dy", "4e", 0.27, 0.6323, 0.5263], ["O", "4e", 0.0487, 0.6068, 0.7366], ["O", "4e", 0.4827, 0.1792, 0.1429]]}}, "values": {"formation_energy_eV_per_atom": -3.184, "energy_above_hull_meV_per_atom": 13, "band_gap_eV": 4.65, "gap_is_direct": true, "least_direct_gap_eV": 4.65, "density_g_per_cm3": 6.46, "volume_Å3_per_atom": 12.94, "magnetic_order_without_4f_moments": "none", "dimensions_of_bonding": 3, "is_polar": false, "nearest_neighbours_Å": {"Li–O": 1.88, "Dy–O": 2.2}, "neighbours": {"Li": "3 O (1 at 1.88, 1 at 1.95 and 1 at 1.98 Å) [LiO₃, with angles of 102, 105 and 151°]", "Dy": "6 O at 2.20 to 2.35 Å", "O1": "2 Li at 1.95 and 1.98 Å (158° apart) and 3 Dy (1 at 2.29, 1 at 2.34 and 1 at 2.35 Å)", "O2": "1 Li at 1.88 Å and 3 Dy (1 at 2.20, 1 at 2.21 and 1 at 2.28 Å)"}, "shortest_distances_of_other_pairs_Å": {"Li–Dy": 2.9, "Li–Li": 3.34, "Dy–Dy": 3.44}, "lowest_mixture_of_other_formulas": [{"formula": "Dy2O3", "space_group": "Ia-3", "share_of_atoms": 0.625, "formation_energy_eV_per_atom": -3.911, "structure_is_from": "the Materials Project"}, {"formula": "Li2O", "space_group": "Fm-3m", "share_of_atoms": 0.375, "formation_energy_eV_per_atom": -1.982, "structure_is_from": "the Materials Project"}], "energy_above_that_mixture_meV_per_atom": 4}, "measured": ["Measured: volume 13.18 Å³/atom (diffraction)."], "notes_on_the_results": {"notes": ["Through its 3 O, Li shares edges with 2 Dy, and corners with 2 Li (Li–O–Li 158°) and 5 Dy. Through its 6 O, Dy shares edges with 2 Li and 4 Dy, and corners with 5 Li and 4 Dy (Dy–O–Dy 142 to 162°).", "The crystal lies 13 meV per atom above another structure of this formula, one from the Materials Project in space group Pnma. That structure has a formation energy of −3.197 eV per atom and 12.3 Å³ per atom, and is listed with 16 atoms in its primitive cell. On its own mesh of k-points, that structure's gap is 5.3 eV in r²SCAN. The Materials Project or the COD lists a sample in that space group.", "The relaxed crystal is itself among the listed phases, one from the Materials Project, and the Materials Project or the COD lists a sample in its space group.", "No moments survive from a start with parallel spins.", "The band gap is direct, at Γ."]}, "run_times": {"relaxation_and_ground_state": ["Our DFT code, r²SCAN single point (16 atoms, 48 k-points, spin-polarised): 17 s on 4 vCPUs (AMD EPYC).", "Our DFT code, r²SCAN single point (16 atoms, 180 k-points): 7 s on 16 vCPUs (AMD EPYC).", "Our DFT code, r²SCAN relaxation (16 atoms, 48 k-points, 5 steps): 8 s on 16 vCPUs (AMD EPYC).", "Our DFT code, r²SCAN single point with band energies (16 atoms, 48 k-points, bands at 86 k-points): 8 s on 16 vCPUs (AMD EPYC).", "Our DFT code, r²SCAN single point with band energies, 2 runs (16 atoms, 48 k-points): 11 s (bands at 19 k-points) and 13 s (bands at 28 k-points) on 4 vCPUs (AMD EPYC).", "Together these used 8.9 vCPU-minutes."]}}